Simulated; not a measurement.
{"formula": "Nd4MnOSe6", "space_group": "P6_3mc", "property": "relaxed structure and formation energy", "method": {"name": "r²SCAN", "program": "our DFT code", "known_error": "On compounds of trivalent lanthanides with 4f in the core in our tests, it missed measured volumes by 1.5% and five formation enthalpies by 0.1 eV per atom on average. Its competing phases and elements may have used any of our builds. Put on one zero, their energies agreed within 0.13 meV per atom in nine of ten, but about one magnetic run in fifty ended in another state."}, "notes": ["A learned potential took the relaxation's first steps, and DFT finished it. No distortion of lower symmetry was looked for, except any that an order of spins or orbitals brings, so the crystal may be unstable against one.", "The hull is built from a list of measured and predicted phases of these elements, in the same method. Most of those were relaxed by a learned potential and then loosely by DFT, which in a few left the potential's cell as it was.", "A label such as Nd1 counts that element's sites, in the structure's order.", "Our list of phases has no other structure of this formula, so none was compared.", "Nd is calculated as trivalent, with its 4f electrons held in the core, so their moment and levels are left out. Its PAW file is pslibrary's, regenerated with an added f projector that was set by agreement with VASP.", "Holding 4f in the core leaves false steps in formation energy from one lanthanide to the next. In our tests against measurement, and relative to La₂O₃, the sesquioxides in plain r²SCAN are bound too weakly by 0.4 eV for each Pr, 0.25 for Nd and 0.1 for Sm, and too strongly by up to 0.1 for Tb to Er and 0.2 for Tm. Gd's and Lu's, with 4f in the valence, are 0.15 and 0.2 too weak on that scale. The steps are smaller in alloys. The energy above the hull mostly cancels these steps. A frozen 4f shell overstates the lanthanides' contraction. In our r²SCAN tests against measured cells, insulators' volumes were typically 2% too large with Pr or Nd and 1 to 2% too small with Dy to Tm, against 0.5% too large with Y, La or Lu.", "r²SCAN can choose the wrong magnetic order, or give one to a crystal that really has none."], "caution": "Some of these results are doubtful; see the notes after them.", "structure": {"cell": {"a": 9.671, "c": 7.012}, "sites": [["Nd", "2b", "1/3", "2/3", 0], ["Nd", "6c", 0.2008, 0.7992, 0.454], ["Mn", "2a", 0, 0, 0.2851], ["O", "2b", "1/3", "2/3", 0.3355], ["Se", "6c", 0.1266, 0.8734, 0.0587], ["Se", "6c", 0.4689, 0.5311, 0.7381]], "relaxed_in": "r²SCAN", "before_relaxation": {"source": "a measured one from the Crystallography Open Database", "space_group": "P6_3mc", "cell": {"a": 9.555, "c": 6.952}, "sites": [["Nd", "2b", "1/3", "2/3", 0], ["Nd", "6c", 0.2006, 0.7994, 0.4521], ["Mn", "2a", 0, 0, 0.2851], ["O", "2b", "1/3", "2/3", 0.3401], ["Se", "6c", 0.1279, 0.8721, 0.0535], ["Se", "6c", 0.4698, 0.5302, 0.7364]]}}, "values": {"formation_energy_eV_per_atom": -2.209, "energy_above_hull_meV_per_atom": 18, "band_gap_eV": 1.94, "gap_is_direct": false, "least_direct_gap_eV": 2.09, "density_g_per_cm3": 6.56, "volume_Å3_per_atom": 23.66, "magnetic_order_without_4f_moments": "antiferromagnetic", "kind_of_order_is_decided_in_this_method": true, "net_moment_without_4f_moments_μB_per_formula_unit": 0.0, "dimensions_of_bonding": 3, "is_polar": true, "nearest_neighbours_Å": {"Nd–O": 2.35, "Mn–Se": 2.65, "Nd–Se": 2.92}, "neighbours": {"Nd1": "1 O at 2.35 Å and 6 Se (3 at 2.92 and 3 at 3.49 Å) [3 more Se at 3.71 Å]", "Nd2": "1 O at 2.37 Å and 7 Se (2 at 3.00, 3 at 3.04 and 2 at 3.29 Å)", "Mn": "6 Se (3 at 2.65 and 3 at 2.86 Å) [MnSe₆ octahedron, angles 80 to 96°]", "O": "4 Nd (1 at 2.35 and 3 at 2.37 Å)", "Se1": "2 Mn at 2.65 and 2.86 Å and 4 Nd (3 at 3.04 and 1 at 3.49 Å)", "Se2": "5 Nd (1 at 2.92, 2 at 3.00 and 2 at 3.29 Å)"}, "shortest_distances_of_other_pairs_Å": {"Mn–Mn": 3.51, "Nd–Mn": 3.57, "Nd–Nd": 3.84}, "lowest_mixture_of_other_formulas": [{"formula": "Nd2Se3", "space_group": "Pnma", "share_of_atoms": 0.625, "formation_energy_eV_per_atom": -2.213, "structure_is_by_analogy": true}, {"formula": "Nd2MnO2Se2", "space_group": "P-4m2", "share_of_atoms": 0.292, "formation_energy_eV_per_atom": -2.627, "structure_is_by_analogy": true}, {"formula": "MnSe", "space_group": "F-43m", "share_of_atoms": 0.083, "formation_energy_eV_per_atom": -0.94, "structure_is_from": "the Materials Project"}], "energy_above_that_mixture_meV_per_atom": 18}, "measured": ["Measured at an unlisted temperature: a = 9.555 Å and c = 6.952 Å (Ijjaali et al., Journal of Solid State Chemistry 178, 1503, 2005; COD 1535748). The relaxed volume is 3.3% larger. In the measured cell, the relaxed fractional coordinates put every atom within 0.05 Å of its measured place.", "Measured: volume 22.90 Å³/atom (diffraction)."], "notes_on_the_results": {"notes": ["Through its 1 O and 6 Se, Nd1 shares edges with 12 Nd, and corners with 6 Mn. Through its 1 O and 7 Se, Nd2 shares faces with 2 Nd and 1 Mn, edges with 8 Nd and 1 Mn, and corners with 6 Nd and 1 Mn. Through its 6 Se, Mn shares faces with 3 Nd and 2 Mn, edges with 3 Nd, and corners with 9 Nd.", "The formation energy is relative to double hcp Nd, antiferromagnetic δ-Mn (lower in r²SCAN than its usual form), O₂ molecules and trigonal Se.", "The MnSe in the mixture lies 40 meV per atom below its usual form, which is in space group Fm-3m (COD 1541251).", "The relaxed crystal is itself among the listed phases, one from the Materials Project, and the Materials Project or the COD lists a sample in its space group.", "The band gap is indirect, from A to H. The least direct gap lies at a point near k = (0.33, 0, 0.39). Here k is in the reciprocal axes of the conventional cell.", "Without a U, the gap in r²SCAN of a compound with moments on an open d shell can be several times too narrow."]}, "run_times": {"relaxation_and_ground_state": ["The learned potential PET-OMat, first guess at the structure, which DFT may not use (24 atoms): 10 s on 4 vCPUs (AMD EPYC).", "Our DFT code, r²SCAN single point, 3 runs (24 atoms, 36 k-points, spin-polarised): from 53 s (light settings) to 80 s on 4 vCPUs (AMD EPYC), summing to 3.2 min.", "Our DFT code, r²SCAN single point, 7 runs (spin-polarised): from 19 s (24 atoms, 4×4×4 k-mesh, light settings) to 62 s (48 atoms, 32 k-points, light settings) on 16 vCPUs (AMD EPYC), summing to 5.2 min.", "Our DFT code, r²SCAN relaxation (24 atoms, 36 k-points, spin-polarised, 6 steps): 38 s on 16 vCPUs (AMD EPYC).", "Our DFT code, r²SCAN single point with band energies, 3 runs (24 atoms, 96 k-points, spin-polarised): from 58 s (bands at 21 k-points) to 79 s (bands at 40 k-points) on 16 vCPUs (AMD EPYC), summing to 3.6 min.", "Together these used 2.7 vCPU-hours."]}}